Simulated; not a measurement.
{"formula": "C18H16FNO2", "space_group": "P2_1", "property": "effective masses", "method": {"name": "r²SCAN+rVV10 without spin–orbit coupling or phonons, as the bare bands' conductivity masses, averaged over each edge's carriers at 300 K", "program": "The DFT code and BoltzTraP2 26.3.1"}, "notes": ["A carrier's mass is the harmonic mean over directions.", "The distance to the next band is the least at one k-point, among the states within 0.1 eV of the edge.", "A density-of-states mass gives the effective density of states at 300 K, and can lie under the conductivity mass where a band isn't parabolic.", "Values are capped at 50 mₑ. A heavier mass is only rough, and the interpolation's noise can make it far too light.", "Coordinates of k are in the reciprocal axes of the conventional cell.", "The remaining notes are on the crystal's structure and ground state.", "In a crystal of molecules, the gap in r²SCAN+rVV10 was typically 35 to 45% narrower than by G₀W₀ in our tests."], "structure": {"cell": {"a": 9.883, "b": 6.167, "c": 12.207, "beta": 105.52}, "sites": [["C", "2a", 0.0223, 0, 0.2126], ["C", "2a", 0.0286, 0.4165, 0.1239], ["C", "2a", 0.094, 0.7893, 0.9153], ["C", "2a", 0.0978, 0.5775, 0.8683], ["C", "2a", 0.1424, 0.1242, 0.2464], ["C", "2a", 0.1439, 0.3365, 0.2029], ["C", "2a", 0.1581, 0.145, 0.6075], ["C", "2a", 0.1662, 0.9602, 0.6728], ["C", "2a", 0.2122, 0.8638, 1], ["C", "2a", 0.2207, 0.45, 0.9066], ["C", "2a", 0.2553, 0.4618, 0.5266], ["C", "2a", 0.2749, 0.2639, 0.6003], ["C", "2a", 0.2722, 0.026, 0.3237], ["C", "2a", 0.2983, 0.8881, 0.7338], ["C", "2a", 0.3289, 0.7347, 0.0369], ["C", "2a", 0.3335, 0.5268, 0.9895], ["C", "2a", 0.4058, 0.1897, 0.6637], ["C", "2a", 0.4177, 0.0022, 0.7288], ["H", "2a", 0.0226, 0.838, 0.2473], ["H", "2a", 0.0309, 0.5782, 0.0894], ["H", "2a", 0.0712, 0.8743, 0.6746], ["H", "2a", 0.1669, 0.4406, 0.4518], ["H", "2a", 0.2085, 0.0238, 0.0362], ["H", "2a", 0.2236, 0.2903, 0.8697], ["H", "2a", 0.2374, 0.4351, 0.2312], ["H", "2a", 0.2318, 0.6044, 0.5712], ["H", "2a", 0.3075, 0.7421, 0.7847], ["H", "2a", 0.3546, 0.6512, 0.4345], ["H", "2a", 0.3951, 0.3847, 0.4346], ["H", "2a", 0.4183, 0.7923, 0.103], ["H", "2a", 0.427, 0.4278, 0.019], ["H", "2a", 0.4712, 0.5432, 0.5508], ["H", "2a", 0.5002, 0.2785, 0.6624], ["H", "2a", 0.4794, 0.4437, 0.2254], ["O", "2a", 0.2668, 0.8295, 0.3482], ["O", "2a", 0.3805, 0.1451, 0.3565], ["N", "2a", 0.3798, 0.5119, 0.4858], ["F", "2a", 0.0303, 0.2154, 0.5472]], "relaxed_in": "r²SCAN+rVV10", "starting_structure": "a measured one from the Crystallography Open Database"}, "values": {"electron_mass_mₑ": 18, "electron_masses_by_direction_mₑ": {"along b": 6.5, "at 19° from [101]": "over 50", "at 6° from [10−1]": "over 50"}, "electron_density_of_states_mass_mₑ": 15, "effective_density_of_conduction_states_at_300_K_per_cm3": 1.5e+21, "conduction_bottom_at": "near k = (0.47, 0.37, 0.05)", "distance_to_the_next_conduction_band_eV": 0.0, "hole_mass_mₑ": 19, "hole_masses_by_direction_mₑ": {"along b": 9.0, "along a": 21, "normal to the ab plane": "over 50"}, "hole_density_of_states_mass_mₑ": 13, "effective_density_of_valence_states_at_300_K_per_cm3": 1.1e+21, "valence_top_at": "zone-boundary point k = (0.5, 0, 0)", "distance_to_the_next_valence_band_eV": 0.0}, "ground_state": {"method": "r²SCAN+rVV10", "program": "dft", "energy_above_hull_meV_per_atom": 179, "magnetic_order": "none"}, "notes_on_the_results": {"notes": ["Electrons, whose edge lies at a point near k = (0.47, 0.37, 0.05): 6.46 mₑ along b, 120 at 19° from [101] and 290 at 6° from [10−1], with a harmonic mean of 18.0. Their density-of-states mass, with all bands and valleys, is 15.4 mₑ. At the edge's own wavevector, the next band lies 0.06 eV higher. Among the states within 0.1 eV of the edge, that vertical distance falls to zero.", "Holes, whose edge lies at the zone-boundary point k = (0.5, 0, 0): 9.01 mₑ along b, 21.4 along a and 910 normal to the ab plane, with a harmonic mean of 18.9. Their density-of-states mass, with all bands and valleys, is 12.8 mₑ. At the edge's own wavevector, the next band lies 0.38 eV lower. Among the states within 0.1 eV of the edge, that vertical distance falls to zero."], "on_the_method": {"known_error": "We have no test on crystals of molecules or on bands as narrow as its electrons' and holes', whose masses depend strongly on the functional, and whose real carriers often hop as small polarons."}}, "run_times": {"this_property": ["r²SCAN+rVV10 single point with band energies, 6 runs (76 atoms, 18 k-points): from 14 s (bands at 2 k-points) to 3.6 min (bands at 320 k-points) on 16 vCPUs (Intel Xeon), summing to 12 min.", "BoltzTraP2, band interpolation and Boltzmann transport (76 atoms, 5 bands, 318 irreducible k-points): 2 s on 4 vCPUs (AMD EPYC).", "Together these used 3.3 vCPU-hours."]}}